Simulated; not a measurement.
{"formula": "Ag7InF12", "space_group": "R-3", "property": "Bader charges", "method": {"name": "r²SCAN, with Bader's analysis of the density", "program": "our DFT code", "known_error": "In our tests on over 100 crystals, our DFT code's and VASP's mean charges of an element differed by 0.01 e in the median, and by about 0.3 e at most, in perchlorates, where our DFT code's match a calculation with all the electrons."}, "notes": ["Sites are numbered by element in the order of the structure's list, and are given only where an element's atoms differ by 0.05 e or more.", "A Bader charge is not an oxidation state: in a salt it's usually smaller, and in an alloy it also counts how the atoms share the space.", "Our own script averages the atoms' charges, and gives any maximum of the density on a bond between two like atoms of a non-metal or metalloid to those atoms.", "Electrons between the atoms, as in an electride, count as an atom's unless the density has a maximum there.", "The remaining notes are on the crystal's structure and ground state.", "Without a U, r²SCAN can turn an insulating oxide or halide with moments into a metal.", "r²SCAN can give a metal moments that are too large, or that the real one lacks, and can choose the wrong order."], "caution": "The crystal's structure or ground state is in some doubt; see the notes after the results.", "structure": {"cell": {"a": 12.635, "c": 6.552}, "sites": [["Ag", "3a", 0, 0, 0], ["Ag", "18f", 0.0066, 0.4355, 0.8151], ["In", "3b", 0, 0, 0.5], ["F", "18f", 0.0151, 0.8779, 0.6956], ["F", "18f", 0.0444, 0.6203, 0.791]], "relaxed_in": "r²SCAN", "starting_structure": "a calculated one from the Alexandria database"}, "values": {"mean_charges_e": {"Ag": 0.92, "In": 2.17, "F": -0.72}, "charges_of_unlike_sites_e": {"Ag1": 0.81, "Ag2": 0.94, "F1": -0.76, "F2": -0.68}, "mean_basin_volumes_Å3": {"Ag": 18.0, "In": 11.1, "F": 13.7}}, "ground_state": {"method": "r²SCAN", "program": "our DFT code", "energy_above_hull_meV_per_atom": 79, "magnetic_order": "ferromagnetic", "kind_of_order_is_decided_in_this_method": false}, "notes_on_the_results": {"notes": ["The remaining notes are on the crystal's structure and ground state.", "The magnetic order is undecided, since the lowest states are too close to rank with confidence.", "The ground state's Fermi level lies about 0.4 eV below a gap of about 1.0 eV, with 2 holes between them for every 20 atoms."]}, "run_times": {"this_property": ["Our DFT code, r²SCAN single point with Bader charges (20 atoms, 320 k-points, spin-polarised): 51 s on 16 vCPUs (AMD EPYC)."]}}